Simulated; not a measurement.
{"formula": "Li3PrPm2Te6", "space_group": "C2/m", "property": "orbital make-up of the electronic states", "method": {"name": "r²SCAN+rVV10, with Löwdin's projections of the states", "program": "our DFT code", "known_error": "In our tests on 61 crystals, our DFT code and VASP agreed within 0.05 eV on a centre and 1 point on a share nine times in ten, but another choice of orbitals often changes a share by 10 to 60% of itself, and typically moves a centre by 0.1 eV, or by 0.3 for an early metal's d and 0.7 for a metal's p."}, "notes": ["Our DFT code projects the states on free atoms' orbitals, made orthogonal by Löwdin's method, and our own script averages over energy, so counts and shares are approximate.", "A shell's centre is the mean energy of the middle 80% of its filled states, over all its element's atoms, and its marks are the means around their 10% and 90% points. Its count includes its share of the bonds, so a formally empty shell has one too.", "Energies are from the valence-band top, and states are counted down to −17 eV. A shell may have gaps between its marks, so its centre is a mean and needn't be a level. Weight in a distant band can pull a mark far out, and the centre too.", "The shares of the highest filled and the lowest empty state are means over any states that are degenerate with them. Those within 0.3 eV can differ, since a flatter band nearby can outweigh that state.", "The rest of the states lies in shells that aren't named, such as most elements' outer s, or in no orbital, as between the atoms. Most metals' empty p shells aren't projected on, so their neighbours' counts and shares take in part of that weight.", "The d shells of Pr and Pm are wide enough to take in part of the neighbours' states, so their weight in the filled states can be too high.", "These states are calculated without spin–orbit coupling, which would split Te 5p.", "The remaining notes are on the crystal's structure and ground state.", "Pr and Pm are calculated as trivalent, with their 4f electrons held in the core, so those moments and levels are left out. Their PAW files are pslibrary's, regenerated with an added f projector that was set by agreement with VASP.", "Without spin–orbit coupling, a narrow gap in r²SCAN+rVV10 of a compound of Sb, Te, Hg or Tl can be too wide as well as too narrow.", "With spin–orbit coupling a gap in r²SCAN+rVV10 is usually too narrow, so it needn't be nearer the real one than the gap without.", "The ground state's values with spin–orbit coupling are our DFT code's without it, plus the changes that VASP finds in r²SCAN, since our DFT code can't add it with our PAW files that hold 4f electrons in the core."], "caution": "The crystal's structure or ground state is in some doubt; see the notes after the results.", "structure": {"cell": {"a": 7.675, "b": 13.297, "c": 7.505, "beta": 109.87}, "sites": [["Li", "2a", 0, 0, 0], ["Li", "4g", 0, 0.3337, 0], ["Pr", "2d", 0, 0.5, 0.5], ["Pm", "4h", 0, 0.1667, 0.5], ["Te", "4i", 0.2503, 0, 0.7621], ["Te", "8j", 0.2447, 0.1684, 0.2386]], "relaxed_in": "r²SCAN+rVV10", "starting_structure": "a calculated one from the Alexandria database"}, "values": {"filled_shells": {"Pr 5d": {"electrons_per_atom": 1.9, "centre_eV": null, "lower_mark_eV": null, "upper_mark_eV": -1.2}, "Pm 5d": {"electrons_per_atom": 1.9, "centre_eV": null, "lower_mark_eV": null, "upper_mark_eV": -1.2}, "Te 5s": {"electrons_per_atom": 1.7, "centre_eV": -10.36, "lower_mark_eV": -10.7, "upper_mark_eV": -9.5}, "Te 5p": {"electrons_per_atom": 4.8, "centre_eV": -1.94, "lower_mark_eV": -3.2, "upper_mark_eV": -0.8}}, "shares_within_0.3_eV_of_the_valence_band_top_percent": {"Te 5p": 95, "Pm 5d": 2, "Pr 5d": 1, "the rest": 2}, "shares_within_0.3_eV_of_the_conduction_band_bottom_percent": {"Pm 5d": 53, "Pr 5d": 29, "Te 5p": 10, "the rest": 7}, "shares_of_the_highest_filled_state_percent": {"Te 5p": 97, "the rest": 3}, "shares_of_the_lowest_empty_state_percent": {"Pm 5d": 55, "Pr 5d": 31, "Te 5p": 7, "the rest": 7}}, "ground_state": {"method": "r²SCAN+rVV10", "program": "our DFT code", "energy_above_hull_meV_per_atom": 1, "magnetic_order_without_4f_moments": "none"}, "notes_on_the_results": {"notes": ["Part of Pr 5d lies far down, among the s bands, which pull its lower mark down to −8.3 eV, and can pull its centre too, which comes out at −2.55 eV, so neither is given as a value.", "Part of Pm 5d lies far down, among the s bands, which pull its lower mark down to −8.3 eV, and can pull its centre too, which comes out at −2.56 eV, so neither is given as a value.", "The remaining notes are on the crystal's structure and ground state.", "The ground state's band edges weren't searched for again with spin–orbit coupling, so its gap with that may be too wide."]}, "run_times": {"this_property": ["Our DFT code, r²SCAN+rVV10 single point with density of states (12 atoms, 4×4×4 k-mesh, 648-point k-mesh for the density of states): 58 s on 16 vCPUs (Intel Xeon)."]}}